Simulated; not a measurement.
{"formula": "HfZrMoPd", "space_group": "P4mm", "property": "Bader charges", "method": {"name": "r²SCAN, with Bader's analysis of the density", "program": "our DFT code", "known_error": "In our tests on over 100 crystals, our DFT code's and VASP's mean charges of an element differed by 0.01 e in the median, and by about 0.3 e at most, in perchlorates, where our DFT code's match a calculation with all the electrons."}, "notes": ["A Bader charge is not an oxidation state: in a salt it's usually smaller, and in an alloy it also counts how the atoms share the space.", "Our own script averages the atoms' charges, and gives any maximum of the density on a bond between two like atoms of a non-metal or metalloid to those atoms.", "Electrons between the atoms, as in an electride, count as an atom's unless the density has a maximum there.", "The values leave out spin–orbit coupling."], "structure": {"cell": {"a": 3.337, "c": 6.57}, "sites": [["Hf", "1a", 0, 0, 0], ["Zr", "1a", 0, 0, 0.4816], ["Mo", "1b", 0.5, 0.5, 0.2397], ["Pd", "1b", 0.5, 0.5, 0.7453]], "relaxed_in": "r²SCAN", "starting_structure": "a calculated one from the Alexandria database"}, "values": {"mean_charges_e": {"Hf": 1.27, "Zr": 1.28, "Mo": -1.15, "Pd": -1.4}, "mean_basin_volumes_Å3": {"Hf": 14.7, "Zr": 14.7, "Mo": 21.5, "Pd": 22.3}}, "ground_state": {"method": "r²SCAN", "program": "our DFT code", "energy_above_hull_meV_per_atom": 1, "magnetic_order": "none"}, "run_times": {"this_property": ["Our DFT code, r²SCAN single point with Bader charges (4 atoms, 2,744 k-points): 38 s on 4 vCPUs (AMD EPYC)."]}}